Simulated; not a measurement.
{"material": "amorphous Hf₄₇Zr₂₈Ta₁₃Al₁₂ oxide", "nominal_atomic_percent": {"Al": 3.99, "Hf": 15.64, "O": 66.72, "Ta": 4.33, "Zr": 9.32}, "how_its_cells_were_made": "The learned potential PET-MAD-S 1.6 cooled 6 melts of about 98 atoms (starting temperature 4000 to 4500 K) at 88 to 99 K/ps, with its pressure corrected to DFT's, to 45% of their starting temperature, and then to 300 K in a few ps. VASP, in r²SCAN+rVV10 without spin, then relaxed each glass's atoms and volume at 0 K. Springs kept the hot anions from pairing. So fast a quench leaves more disorder than a real glass has, and the composition may really crystallise or unmix.", "cell": "Number 4 of 6. One cell's values scatter about the glass's.", "atoms_in_the_cell": {"Al": 3, "Hf": 15, "O": 65, "Ta": 5, "Zr": 9}, "structure": {"method": "A learned potential's quench, last relaxed in r²SCAN+rVV10 by our DFT code.", "cubic_cell_side_angstrom": 10.59, "positions_angstrom": {"Al": [[1.62, 8.32, 5.64], [6.34, 6.64, 10.56], [2.36, 4.17, 5.95]], "Hf": [[3.07, 5.2, 0.36], [0.45, 5.59, 9.11], [5.43, 4.44, 8.85], [9.99, 9.27, 8.2], [4.92, 1.69, 0.46], [1.05, 0.64, 5.5], [5.62, 4.39, 5.63], [3.07, 9.76, 2.95], [7.33, 5.79, 3.18], [3.93, 6.63, 3.77], [4.67, 10.42, 6.14], [9.84, 8.16, 3.71], [9.27, 0.55, 2.53], [7.37, 9.49, 10.26], [9.9, 3.07, 7.66]], "O": [[1.33, 6.24, 0.37], [4.69, 6.16, 9.97], [6.32, 8.22, 0.87], [0.37, 7.56, 8.91], [2.09, 2.66, 4.95], [2.98, 8.34, 9.53], [2.56, 5.7, 8.88], [9.7, 4.94, 0.03], [4.21, 9.02, 7.55], [2.63, 7.17, 6.65], [6.01, 0.43, 9.89], [0.03, 7.07, 2.22], [10.26, 1.44, 4.22], [0.89, 10.09, 9.46], [4.98, 2.59, 5.11], [7.54, 5.77, 6.28], [2.21, 9.0, 1.4], [1.8, 3.86, 1.33], [3.19, 0.89, 9.91], [3.86, 3.45, 10.05], [6.43, 2.55, 1.61], [1.88, 1.0, 2.61], [6.7, 7.83, 9.06], [9.76, 10.22, 6.38], [7.83, 1.56, 3.96], [9.25, 2.26, 1.59], [6.27, 3.49, 7.34], [7.87, 7.69, 2.91], [0.91, 3.55, 9.06], [6.23, 0.74, 6.87], [9.26, 8.82, 10.23], [6.24, 2.88, 9.85], [7.08, 5.27, 9.54], [7.6, 10.43, 1.52], [3.58, 5.02, 4.99], [8.72, 2.68, 9.3], [3.37, 0.83, 7.42], [7.0, 3.94, 4.18], [0.75, 9.51, 4.43], [2.55, 7.96, 4.17], [5.77, 6.21, 4.4], [3.95, 2.84, 2.52], [5.23, 6.16, 7.36], [5.91, 10.58, 4.4], [8.75, 4.52, 2.32], [8.51, 1.85, 6.83], [6.61, 8.8, 6.14], [4.71, 8.47, 3.13], [9.44, 3.9, 5.77], [1.5, 9.55, 7.04], [3.67, 5.89, 2.04], [0.47, 3.93, 3.41], [3.05, 10.58, 4.91], [8.47, 9.72, 4.0], [4.74, 0.38, 2.08], [0.91, 5.0, 6.58], [6.67, 5.5, 1.34], [9.14, 6.04, 4.29], [8.2, 10.35, 8.52], [0.88, 1.81, 7.25], [8.9, 7.62, 7.26], [3.45, 3.72, 7.32], [9.44, 5.1, 7.99], [0.14, 7.37, 5.51], [10.23, 9.5, 2.01]], "Ta": [[7.02, 7.35, 7.22], [2.66, 10.01, 8.69], [2.14, 2.75, 2.99], [9.66, 5.86, 6.16], [3.64, 7.11, 8.15]], "Zr": [[6.56, 9.21, 2.79], [0.11, 5.1, 1.77], [7.95, 3.73, 0.44], [9.11, 3.23, 3.93], [7.93, 0.22, 5.7], [5.76, 1.91, 3.46], [0.59, 8.35, 0.51], [2.52, 2.48, 8.55], [7.14, 1.65, 8.42]]}}, "density": {"method": "The volume that VASP's r²SCAN+rVV10 gave after the learned potential's quench.", "known_error": "It was 4% from the measured density (root mean square) in 45 oxide glasses and dense films.", "g_per_cm3": 7.72}, "thermal_conductivity": {"method": "Calculated by the harmonic theory of Allen and Feldman, in r²SCAN+rVV10 without spin, by our plane-wave PAW DFT code. That relaxed the cell's atoms again at its volume, to 0.003 eV/Å, and found its force constants by perturbation theory, at 500 eV and Γ. They were interpolated to 4×4×4 wavevectors, with the long-ranged forces of the Born charges. A mode's diffusivity sums its couplings to the others by the heat flux, and we gave that sum's delta function a Gaussian's standard deviation of 1.2 meV, which is four spacings of the lower half of the modes. The modes have Bose–Einstein statistics, and the structure is frozen at every temperature. Anharmonicity, the long free paths of sound waves, any electrons' heat and a film's interfaces are left out.", "known_error": "It usually reads low, and it failed its check on films. For about 55 bulk oxide glasses at room temperature, it gave a median 0.8 of the measured value, and 0.65 to 1.1 for eight in ten. About a quarter of those were measured as diffusivities, which we multiplied by our own heat capacities. For 19 oxide and nitride films the median was 0.8 too, but that range was 0.5 to 1.6, and it predicted the changes between one laboratory's films no better than assuming none. In–Zn and In–Ga–Zn oxides read 0.45 to 0.75, and no oxide of Hf or Zr could be checked. Other temperatures are nearly unchecked, and the cold values can be much lower still, as Si₃N₄'s was at 100 K.", "cautions": ["Some of these results are doubtful; see the notes after them."], "at_300_k_w_per_m_k": 0.872, "along_x_y_and_z_at_300_k_w_per_m_k": [0.844, 0.878, 0.894], "by_temperature_w_per_m_k": {"100 K": 0.417, "150 K": 0.585, "200 K": 0.711, "250 K": 0.805, "300 K": 0.872, "400 K": 0.957, "500 K": 1.0, "600 K": 1.03}, "notes_on_the_results": {"cautions": ["In this cell, some interpolated modes away from Γ are imaginary, and are left out."]}}, "dielectric_response": {"method": "Perturbation theory in r²SCAN+rVV10 by our DFT code, on a shifted 2×2×2 mesh, with the ions' part from the harmonic modes at Γ. One soft mode can dominate that part in a cell.", "known_error": "These weren't themselves checked against measurements. In 356 oxide cells both constants were a median 2% above those of a method in VASP, whose static constant erred by about 25% against measured oxides. That one was 1.6 to 1.8 times too high for five of nine films with much La or Zr, and only 0.4 to 0.6 of the four highest measured constants, those of Nb₂O₅, SrTa₂O₆, LaLuO₃ and a bismuth borate.", "electronic_dielectric_constant": 4.4, "static_dielectric_constant": 20.8, "mean_born_charges_e": {"Al": 3.18, "Hf": 5.06, "O": -2.45, "Ta": 5.45, "Zr": 5.14}}, "run_times": ["r²SCAN+rVV10 relaxation, perturbation theory with a field and Allen–Feldman sums in our DFT code (97 atoms): 671 s on 16 vCPUs (AMD EPYC)."]}